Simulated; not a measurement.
{"material": "amorphous Si₆₀P₂₆La₁₄ oxide", "family": "silicate glasses and oxynitrides", "design": {"base": "Si", "second": "La", "second_percent": 14, "third": "P", "third_percent": 26, "fourth": null, "fourth_percent": 0, "nitrogen": 0}, "nominal_atomic_percent": {"La": 4.58, "O": 67.32, "P": 8.5, "Si": 19.61}, "method": "One cell of this glass, which learned potentials quenched from the melt and DFT then relaxed. One cell's values scatter about the glass's. Springs kept the hot anions from pairing. So fast a quench leaves more disorder than a real glass has, and the composition may really crystallise or unmix. VASP then calculated the cells in r²SCAN+rVV10 at one k-point, without spin. A cell counts as relaxed if no force is over 0.15 eV/Å. A learned potential proposes how the ions follow a strain or a field, and directions in which it slides are pinned. That can leave one cell's modulus a fifth too high. The moduli are Voigt's averages, an upper bound. Neighbours are counted within 1.32 times the cation's usual distance to its three nearest anions, and their means are over the cations. The mean bond length averages each kind of bond's median. The formation energy is from the elements' crystals and molecules, whose runs had their own cutoff and k-meshes, with no correction. The electrons' responses are plain r²SCAN's. The spectrum is of independent electrons on a finer mesh, with the empty bands raised by HSE06's shift. Tauc's line is fitted where α is 30,000 to 200,000 per cm, and no gap is given where it ends well below the cells' lowest transitions. The index is at 633 nm, from ε∞ in a finite field, with that spectrum's dispersion.", "check_against_measurements": {"summary": "Against measurements on dense films and bulk glasses of oxides and oxynitrides, this method's mean error, and its root-mean-square error in a change, were: density 1% low and 5% (45 cases); Young's modulus 18% low and 21% (29 cases); index 1% high and 3% (34 cases); dielectric constant κ 3% low and 37% (76 cases); Tauc gap 13% low and 23% (31 cases, and 1 with no value). Over amorphous materials of all sorts, they were 1% high and 2% for 50 bond lengths, and 1% high and 13% for 53 coordination numbers. No formation energy or thermal conductivity was compared.", "properties": {"density": {"bar": "met", "least_change_taken_as_resolved": "12%"}, "Young's modulus": {"bar": "missed, with an error in a change of 21% (23% among films), against a bar of 11% and 64% for predicting no change", "least_change_taken_as_resolved": "26%"}, "refractive index": {"bar": "missed, with an error in a change of 4.1% among films, against a bar of 3.5% and 19% for predicting no change", "least_change_taken_as_resolved": "7%"}, "dielectric constant κ": {"bar": "missed, with an error in a change of 37% (45% among films), against a bar of 15% and 90% for predicting no change", "least_change_taken_as_resolved": "57%"}, "Tauc gap": {"bar": "missed, with an error in a change of 23%, against a bar of 9% and 39% for predicting no change", "least_change_taken_as_resolved": "26%"}, "mean bond length": {"bar": "missed, with an error in a change of 2.7% among films, against a bar of 2% and 22% for predicting no change", "least_change_taken_as_resolved": "4%"}, "mean coordination number": {"bar": "missed, with an error in a change of 13% (15% among films), against a bar of 10% and 69% for predicting no change", "least_change_taken_as_resolved": "17%"}}}, "atoms_in_the_cell": {"La": 4, "O": 66, "P": 8, "Si": 20}, "density_g_per_cm3": 3.042, "youngs_modulus_gpa": 59.184, "mean_coordination": 4.312, "mean_bond_length_angstrom": 1.745, "formation_energy_ev_per_atom": -2.893, "static_dielectric_constant": 6.157, "refractive_index": 1.587, "tauc_gap_ev": 6.75, "bulk_modulus_gpa": 40.663, "shear_modulus_gpa": 23.534, "electronic_dielectric_constant": 2.489, "hse06_gap_between_levels_at_gamma_ev": 5.772, "failures": [], "structure_from_the_learned_potential": {"cubic_cell_side_angstrom": 10.931, "positions_angstrom": {"La": [[8.539, 7.269, 10.053], [1.624, 2.361, 9.426], [8.198, 2.262, 8.16], [10.263, 1.972, 4.561]], "O": [[3.711, 2.834, 5.943], [5.663, 0.415, 9.906], [2.754, 6.825, 9.309], [3.6, 8.025, 3.779], [10.466, 7.101, 0.128], [6.761, 9.328, 3.047], [1.02, 5.239, 1.333], [8.375, 5.442, 4.695], [4.237, 8.906, 9.313], [4.883, 0.216, 1.397], [1.758, 2.096, 4.515], [6.577, 4.972, 6.694], [3.892, 8.97, 6.76], [6.532, 5.003, 0.423], [6.972, 9.144, 10.18], [9.133, 9.623, 2.253], [5.01, 6.974, 10.793], [9.49, 0.22, 0.229], [1.815, 4.437, 5.388], [5.45, 6.508, 2.512], [2.389, 9.94, 2.507], [1.653, 6.603, 6.787], [3.795, 2.702, 8.459], [9.986, 0.426, 7.06], [3.911, 5.426, 7.417], [7.797, 7.64, 1.463], [10.555, 4.841, 6.658], [5.09, 6.421, 5.189], [8.603, 7.86, 3.886], [3.627, 0.607, 7.1], [0.789, 9.838, 0.511], [4.622, 3.049, 2.937], [6.101, 9.906, 7.945], [9.423, 1.358, 2.641], [0.367, 0.367, 9.22], [7.765, 2.944, 10.317], [5.709, 7.292, 7.641], [5.32, 2.475, 0.29], [4.051, 4.858, 1.063], [3.328, 1.061, 10.631], [2.259, 3.288, 2.115], [8.435, 3.12, 5.931], [2.519, 10.176, 5.032], [1.402, 2.475, 6.949], [9.516, 5.65, 8.863], [1.495, 9.949, 7.46], [1.356, 4.824, 8.613], [3.383, 5.366, 3.51], [7.966, 0.174, 8.962], [10.871, 6.473, 4.728], [5.804, 1.975, 7.103], [4.749, 10.41, 3.677], [7.961, 10.343, 5.816], [6.282, 1.337, 3.632], [7.236, 0.321, 1.583], [10.197, 9.258, 9.258], [6.397, 3.748, 4.421], [2.879, 8.257, 0.579], [9.772, 6.067, 2.456], [7.008, 3.179, 2.093], [10.864, 3.642, 2.952], [0.931, 7.744, 2.216], [10.328, 3.129, 8.684], [10.066, 9.068, 6.779], [0.442, 2.942, 0.507], [10.259, 10.553, 4.712]], "P": [[8.042, 8.578, 2.599], [4.325, 2.026, 7.232], [4.749, 1.03, 0.105], [0.783, 3.727, 1.731], [6.104, 2.791, 3.277], [9.424, 10.236, 5.931], [6.748, 10.33, 9.309], [2.126, 2.911, 5.708]], "Si": [[0.061, 6.566, 1.507], [7.518, 4.336, 5.497], [5.304, 5.896, 1.006], [6.727, 3.364, 0.451], [6.004, 10.826, 2.664], [0.749, 5.632, 5.837], [1.712, 8.946, 1.462], [3.685, 7.736, 10.255], [4.383, 6.637, 3.758], [9.422, 6.427, 3.975], [3.358, 9.647, 3.757], [2.819, 10.189, 6.597], [2.46, 5.91, 8.032], [3.539, 4.182, 2.43], [10.852, 10.137, 7.915], [10.596, 4.65, 8.285], [5.289, 5.992, 6.732], [8.84, 0.248, 1.71], [10.649, 10.371, 10.399], [4.99, 8.729, 7.892]]}}, "structure_relaxed_by_dft": {"cubic_cell_side_angstrom": 10.974, "positions_angstrom": {"La": [[8.612, 7.323, 10.124], [1.647, 2.365, 9.447], [8.267, 2.274, 8.203], [10.326, 1.967, 4.555]], "O": [[3.716, 2.867, 5.972], [5.696, 0.403, 9.944], [2.787, 6.861, 9.327], [3.609, 8.063, 3.785], [10.532, 7.162, 0.156], [6.778, 9.355, 3.049], [1.013, 5.258, 1.35], [8.396, 5.457, 4.698], [4.267, 8.94, 9.359], [4.912, 0.199, 1.378], [1.776, 2.127, 4.539], [6.591, 4.997, 6.69], [3.897, 9.02, 6.807], [6.515, 4.997, 0.425], [7.009, 9.183, 10.204], [9.148, 9.645, 2.271], [5.009, 6.992, 10.848], [9.516, 0.181, 0.238], [1.805, 4.459, 5.417], [5.45, 6.518, 2.522], [2.389, 9.977, 2.518], [1.669, 6.634, 6.808], [3.809, 2.714, 8.481], [10.023, 0.421, 7.094], [3.926, 5.443, 7.433], [7.819, 7.664, 1.478], [10.603, 4.884, 6.713], [5.094, 6.455, 5.204], [8.617, 7.882, 3.893], [3.655, 0.631, 7.108], [0.786, 9.875, 0.525], [4.635, 3.084, 2.958], [6.124, 9.939, 7.98], [9.458, 1.339, 2.654], [0.359, 0.377, 9.271], [7.782, 2.94, 10.361], [5.709, 7.319, 7.66], [5.33, 2.459, 0.289], [4.038, 4.876, 1.078], [3.356, 1.043, 10.643], [2.252, 3.316, 2.155], [8.479, 3.141, 5.962], [2.545, 10.223, 5.054], [1.414, 2.498, 6.974], [9.587, 5.686, 8.937], [1.517, 10.038, 7.496], [1.377, 4.855, 8.652], [3.378, 5.398, 3.534], [7.987, 0.174, 8.988], [10.891, 6.494, 4.764], [5.821, 2.009, 7.116], [4.757, 10.443, 3.67], [8.033, 10.323, 5.808], [6.269, 1.34, 3.634], [7.262, 0.319, 1.599], [10.264, 9.298, 9.293], [6.443, 3.734, 4.427], [2.873, 8.295, 0.567], [9.825, 6.101, 2.479], [7.006, 3.173, 2.094], [10.89, 3.647, 2.941], [0.955, 7.771, 2.239], [10.386, 3.156, 8.725], [10.149, 9.112, 6.805], [0.482, 2.96, 0.502], [10.338, 10.605, 4.746]], "P": [[8.056, 8.604, 2.614], [4.345, 2.051, 7.248], [4.772, 1.013, 0.091], [0.788, 3.744, 1.736], [6.11, 2.794, 3.284], [9.492, 10.268, 5.954], [6.778, 10.369, 9.337], [2.133, 2.939, 5.734]], "Si": [[0.073, 6.599, 1.532], [7.547, 4.346, 5.508], [5.302, 5.907, 1.013], [6.732, 3.359, 0.45], [6.018, 10.858, 2.665], [0.746, 5.664, 5.869], [1.717, 8.979, 1.469], [3.698, 7.77, 10.297], [4.385, 6.669, 3.773], [9.447, 6.453, 3.995], [3.364, 9.687, 3.767], [2.843, 10.252, 6.622], [2.481, 5.94, 8.055], [3.536, 4.207, 2.458], [10.911, 10.189, 7.955], [10.66, 4.684, 8.339], [5.3, 6.017, 6.743], [8.867, 0.23, 1.722], [10.695, 10.408, 10.449], [5.006, 8.765, 7.927]]}}, "run_times": ["melt and quench on the learned potential PET-MAD-S 1.6 (with VASP's single points, to correct its pressure), 6 runs (98 to 104 atoms): 5,772 to 11,095 s each on 4 vCPUs (AMD EPYC).", "r²SCAN+rVV10 relaxation in VASP, 6 runs (98 to 104 atoms): 341 to 1,230 s each on 16 vCPUs (AMD EPYC, Intel Xeon).", "r²SCAN response to a field in VASP, 4 runs (98 to 104 atoms): 1,299 to 3,366 s each on 16 vCPUs (AMD EPYC, Intel Xeon).", "r²SCAN response to a field in VASP (again, by damped steps, as the Born charges had missed their sum rule), 3 runs (98 to 104 atoms): 1,577 to 2,624 s each on 16 vCPUs (AMD EPYC, Intel Xeon).", "r²SCAN+rVV10 force constants in VASP, 4 runs (98 to 104 atoms): 582 to 738 s each on 16 vCPUs (AMD EPYC, Intel Xeon).", "r²SCAN+rVV10 elastic constants in VASP, 6 runs (98 to 104 atoms): 847 to 2,124 s each on 16 vCPUs (AMD EPYC, Intel Xeon).", "HSE06 levels in VASP, 4 runs (98 to 104 atoms): 146 to 261 s each on 16 vCPUs (AMD EPYC, Intel Xeon).", "r²SCAN optical spectrum in VASP, 4 runs (98 to 104 atoms): 507 to 1,282 s each on 16 vCPUs (AMD EPYC, Intel Xeon)."]}